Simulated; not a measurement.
{"formula": "CaMg14CoO16", "space_group": "Pmmm", "property": "Bader charges", "method": {"name": "r²SCAN+U (U = 2.3 eV on Co), with Bader's analysis of the density", "program": "our DFT code", "known_error": "In our tests on over 100 crystals, our DFT code's and VASP's mean charges of an element differed by 0.01 e in the median, and by about 0.3 e at most, in perchlorates, where our DFT code's match a calculation with all the electrons."}, "notes": ["Sites are numbered by element in the order of the structure's list, and are given only where an element's atoms differ by 0.05 e or more.", "A Bader charge is not an oxidation state: in a salt it's usually smaller, and in an alloy it also counts how the atoms share the space.", "Our own script averages the atoms' charges, and gives any maximum of the density on a bond between two like atoms of a non-metal or metalloid to those atoms.", "The remaining notes are on the crystal's structure and ground state.", "In our tests on oxides, the gap in r²SCAN with a U missed measured ones by 0.5 eV on average, and was about as often too wide as too narrow.", "r²SCAN+U can choose the wrong magnetic order, or give one to a crystal that really has none."], "structure": {"cell": {"a": 4.274, "b": 8.489, "c": 8.508}, "sites": [["Ca", "1a", 0, 0, 0], ["Mg", "1c", 0, 0, 0.5], ["Mg", "1g", 0, 0.5, 0.5], ["Mg", "2o", 0.5, 0.256, 0], ["Mg", "2p", 0.5, 0.251, 0.5], ["Mg", "2s", 0.5, 0, 0.2558], ["Mg", "2t", 0.5, 0.5, 0.2503], ["Mg", "4u", 0, 0.2537, 0.2537], ["Co", "1e", 0, 0.5, 0], ["O", "1b", 0.5, 0, 0], ["O", "1d", 0.5, 0, 0.5], ["O", "1f", 0.5, 0.5, 0], ["O", "1h", 0.5, 0.5, 0.5], ["O", "2m", 0, 0.2619, 0], ["O", "2n", 0, 0.252, 0.5], ["O", "2q", 0, 0, 0.2637], ["O", "2r", 0, 0.5, 0.2567], ["O", "4v", 0.5, 0.2503, 0.2495]], "relaxed_in": "r²SCAN+U (U = 2.3 eV on Co)", "starting_structure": "a calculated one from the Materials Project"}, "values": {"mean_charges_e": {"Ca": 1.47, "Mg": 1.74, "Co": 1.32, "O": -1.7}, "charges_of_unlike_sites_e": {"O1": -1.64, "O2": -1.74, "O3": -1.62, "O4": -1.74, "O5": -1.62, "O6": -1.74, "O7": -1.7, "O8": -1.69, "O9": -1.75}, "mean_basin_volumes_Å3": {"Ca": 9.6, "Mg": 4.6, "Co": 8.8, "O": 14.2}}, "ground_state": {"method": "r²SCAN+U", "program": "our DFT code", "energy_above_hull_meV_per_atom": 37, "magnetic_order": "antiferromagnetic"}, "run_times": {"this_property": ["Our DFT code, r²SCAN+U single point with Bader charges (64 atoms, 72 k-points, spin-polarised): 2.5 min on 16 vCPUs (AMD EPYC)."]}}